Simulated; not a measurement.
{"formula": "HoScS3", "space_group": "Pnma", "property": "elastic stiffness", "method": {"name": "r²SCAN, from the stresses under strains of about 1% with the atoms relaxed, at 0 K", "program": "our DFT code", "known_error": "In our tests of r²SCAN on semiconductors and insulators without moments, the bulk modulus was typically 6% from the measured one (167 crystals), and the shear modulus 4%, mostly too high (57)."}, "notes": ["The constants are the independent ones, in Voigt's notation, with x along a and y in the plane of a and b.", "The first three moduli are a polycrystal's, as Hill's means of Reuss's and Voigt's bounds, and they give the sound speeds and the Debye temperature. The hydrostatic bulk modulus is a single crystal's, in the limit of zero pressure. The minimum conductivity is Cahill's estimate of what vibrations alone would carry in the same solid fully disordered, at high temperature, and isn't the crystal's.", "An elastically stable crystal can still have unstable vibrations.", "With 4f held in the core, any softening from those electrons' order or their response to a strain is left out. In our tests on 19 such crystals of trivalent lanthanides, eight of them elements, the bulk modulus was typically 4% from the measured one.", "The remaining notes are on the crystal's structure and ground state.", "Ho is calculated as trivalent, with its 4f electrons held in the core, so their moment and levels are left out. Its PAW file is pslibrary's, regenerated with an added f projector that was set by agreement with VASP.", "The gap in r²SCAN is usually too narrow, but the 4f levels that are left out, above all Pr's and Tb's, can really lie inside a wide gap, and make the real one narrower still."], "structure": {"cell": {"a": 6.975, "b": 9.511, "c": 6.353}, "sites": [["Ho", "4c", 0.1008, 0.25, 0.4585], ["Sc", "4a", 0, 0, 0], ["S", "4c", 0.4504, 0.25, 0.6467], ["S", "8d", 0.1843, 0.5722, 0.6761]], "relaxed_in": "r²SCAN", "starting_structure": "a calculated one from the Materials Project"}, "values": {"bulk_modulus_GPa": 81.9, "shear_modulus_GPa": 39.3, "young_modulus_GPa": 102, "poisson_ratio": 0.29, "elastically_stable": true, "elastic_constants_GPa": {"C11": 188, "C12": 58.4, "C13": 62.9, "C22": 114, "C23": 46.6, "C33": 123, "C44": 22.1, "C55": 51.4, "C66": 48.0}, "density_g_per_cm3": 4.82, "hydrostatic_bulk_modulus_GPa": 79.3, "bulk_modulus_bounds_GPa": [79.3, 84.5], "shear_modulus_bounds_GPa": [37.1, 41.4], "universal_anisotropy_index": 0.65, "bulk_over_shear_modulus": 2.09, "young_moduli_along_x_y_z_GPa": [143, 88.7, 94.6], "linear_compressibilities_along_x_y_z_per_TPa": [1.86, 5.79, 4.97], "longitudinal_sound_speed_km_per_s": 5.28, "transverse_sound_speed_km_per_s": 2.85, "mean_sound_speed_km_per_s": 3.18, "debye_temperature_K": 343, "minimum_lattice_thermal_conductivity_W_per_m_K": 0.8}, "ground_state": {"method": "r²SCAN", "program": "our DFT code", "energy_above_hull_meV_per_atom": 9, "magnetic_order_without_4f_moments": "none"}, "notes_on_the_results": {"notes": ["The remaining notes are on the crystal's structure and ground state.", "The crystal's relaxation began in space group Pna2_1 with 20 atoms in the primitive cell, and ended within 0.03 Å of the higher symmetry of space group Pnma."]}, "run_times": {"this_property": ["Our DFT code, r²SCAN relaxation in a fixed cell for the elastic constants, 7 runs (20 atoms, 54 k-points): from 11 s (1 step) to 27 s (4 steps) on 16 vCPUs (AMD EPYC), summing to 2.6 min."]}}